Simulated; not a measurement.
{"formula": "BaCN2", "space_group": "Pnma", "property": "electric field gradients and quadrupole couplings", "method": {"name": "r²SCAN", "program": "dft", "known_error": "In our tests on 74 crystals, 83 quadrupole couplings of various elements lay typically 10% from the measured ones, and within 25% four times in five, though small ones can be far off."}, "notes": ["The gradients are for atoms at rest. Vzz is the tensor's principal value of largest size. A coupling is the size of eQVzz/h, for the isotope's tabulated quadrupole moment Q (Stone, IAEA, INDC(NDS)-0833, 2021). A site's number counts its element's sites in the structure's order.", "The remaining notes are on the crystal's structure and ground state.", "The gap in r²SCAN is typically 20 to 30% too narrow, by our tests."], "caution": "Some of these results are doubtful; see the notes after them.", "structure": {"cell": {"a": 12.563, "b": 4.317, "c": 5.809}, "sites": [["Ba", "4c", 0.1321, 0.25, 0.1549], ["C", "4c", 0.3771, 0.25, 0.1527], ["N", "4c", 0.3419, 0.25, 0.9547], ["N", "4c", 0.4082, 0.25, 0.3538]], "relaxed_in": "r²SCAN", "starting_structure": "a calculated one from the Alexandria database"}, "values": {"sites": {"Ba": {"Vzz_1e21_V_per_m2": -7.39, "asymmetry": 0.45, "isotope": "137Ba", "quadrupole_coupling_size_MHz": 42.2, "highest_NQR_line_MHz": 21.8}, "C": {"Vzz_1e21_V_per_m2": -3.98, "asymmetry": 0.03}, "N1": {"Vzz_1e21_V_per_m2": 1.17, "asymmetry": 0.42, "Vzz_axis": "at 14° to its shortest bond (to C)", "isotope": "14N", "quadrupole_coupling_size_MHz": 0.581, "highest_NQR_line_MHz": 0.497}, "N2": {"Vzz_1e21_V_per_m2": 1.07, "asymmetry": 0.93, "Vzz_axis": "towards a neighbouring C", "isotope": "14N", "quadrupole_coupling_size_MHz": 0.527, "highest_NQR_line_MHz": 0.518}}}, "ground_state": {"method": "r²SCAN", "program": "dft", "energy_above_hull_meV_per_atom": 0, "magnetic_order": "none"}, "notes_on_the_results": {"notes": ["By Löwdin's projections, N1's p orbital along the axis of Vzz holds 1.33 electrons, and the two across it 1.39 each on average; N2's p orbital along the axis of Vzz holds 1.33 electrons, and the two across it 1.39 each on average. These counts move charge from anions to cations, so they compare only between sites with like neighbours, and to about 0.03 electron. In our tests an imbalance of under 0.2 electron followed the gradient poorly.", "Where the asymmetry is near 1, Vzz's sign and axis say little."]}, "run_times": {"this_property": ["r²SCAN single point with electric field gradients (16 atoms, 120 k-points): 9 s on 4 vCPUs (AMD EPYC).", "r²SCAN single point (16 atoms, 120 k-points): 23 s on 4 vCPUs (AMD EPYC).", "Together these used 2.1 vCPU-minutes."]}}